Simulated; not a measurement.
{"formula": "Rb5AgPoO2", "space_group": "P4/mmm", "property": "refractive index and optical absorption", "method": {"name": "r²SCAN+rVV10 by independent particles, moved to HSE06's gap, without excitons, local fields, phonons or spin–orbit coupling", "program": "dft", "known_error": "In our tests on 54 crystals with direct gaps over 1.2 eV, it missed the refractive index measured below the gap by 3% on average, while Abbe numbers were about a quarter too high, and absorption near the edge was often only half the measured."}, "notes": ["If p, d or f levels of Po form a band edge, spin–orbit coupling mixes them, which can brighten a weak or forbidden transition, though not one that parity forbids.", "The onsets share the error of HSE06's gap. We have no test against measurement on compounds of Po or At, and in our tests on 56 of Tl, Pb or Bi, HSE06 without spin–orbit coupling missed the measured gap by 0.5 eV on average, and was usually too wide.", "The remaining notes are on the crystal's structure and ground state.", "Nearly all the compounds of Po from which the hull is built are copies of like elements' compounds, so a missing competing phase is likelier than usual.", "r²SCAN+rVV10 puts Cu's and Ag's filled d levels too high, so such a compound's gap is typically 0.6 to 1.1 eV too narrow, and can close."], "caution": "Some of these results are doubtful; see the notes after them.", "structure": {"cell": {"a": 5.646, "c": 9.576}, "sites": [["Rb", "1a", 0, 0, 0], ["Rb", "4i", 0, 0.5, 0.2647], ["Ag", "1b", 0, 0, 0.5], ["Po", "1c", 0.5, 0.5, 0], ["O", "2g", 0, 0, 0.2905]], "relaxed_in": "r²SCAN+rVV10", "starting_structure": "a guess, made by putting other elements into another crystal's structure, with its cell estimated from like compounds, by learned potentials and a fit to DFT's volumes"}, "values": {"refractive_index_at_long_wavelengths": 1.87, "electronic_permittivity": 3.51, "refractive_index_at_589_nm": 1.98, "refractive_index_at_589_nm_by_polarisation": {"across c": 1.94, "along c": 2.06}, "birefringence_at_long_wavelengths": 0.092, "birefringence_at_589_nm": 0.127, "abbe_number": null, "onset_of_direct_absorption_at_1_per_μm_eV": 2.86, "onset_above_band_gap_eV": 0.61, "onset_of_direct_absorption_at_10_per_μm_eV": 3.41, "direct_absorption_at_589_nm_per_μm": 0, "efficiency_of_an_ideal_solar_cell_0.5_μm_thick_by_direct_absorption_percent": 6.0}, "ground_state": {"method": "r²SCAN+rVV10", "program": "dft", "energy_above_hull_meV_per_atom": 0, "magnetic_order": "none"}, "notes_on_the_results": {"notes": ["Every transition is moved up by 0.95 eV, which makes the least direct gap 2.30 eV, as in HSE06. The band gap in HSE06 is 2.25 eV, and without phonons nothing is absorbed between the two.", "The transition across r²SCAN+rVV10's least direct gap, at Γ, is forbidden or nearly so: its Kane energy 2|p|²/m is under 0.01 eV. The first transition at that point whose mean Kane energy is 1 eV or more lies 1.17 eV higher.", "Direct absorption that is under 1 per μm, but can still matter in a thick piece, begins at the least direct gap of 2.30 eV.", "The polarisations' onsets lie close together: their spread, from where one reaches 1 per μm to where all do, is 0.02 eV.", "Up to 9 eV, the mean ε₂, smoothed by 0.1 eV, has 5 peaks, of which the lowest in energy and the most prominent are 2.4 at 3.6 eV, 4.1 at 5.5 eV, 4.3 at 6.1 eV and 4.4 at 6.8 eV.", "The mean index rises by 0.1117 from 656 to 486 nm, for an Abbe number of 8.8, which doesn't count, since the crystal absorbs at or near those wavelengths.", "Sunlight (AM1.5G) offers 9.8 mA/cm² above the band gap of 2.25 eV, of which a film 500 nm thick on a mirror, with no reflection at its front, absorbs 3.4. With only the radiative loss of a perfect absorber with that gap, a film's efficiency would be 6.0%.", "Spin–orbit coupling, which is left out, narrows the least direct gap by 0.52 eV, and may move the onsets by as much. The absorption at 589 nm could then be much stronger. A solar cell's efficiency could be far from this one."]}, "run_times": {"this_property": ["HSE06 single point with band energies (9 atoms, 75 k-points, bands at 5 k-points): 28 s on 16 vCPUs (Intel Xeon).", "r²SCAN+rVV10 single point with independent-particle optics, 2 runs (9 atoms, 75 k-points): 44 s (1 k-point for the optics, 16 empty bands) and 4.6 min (53 empty bands, k·p interpolation between the k-points) on 4 vCPUs (Intel Xeon).", "Together these used 29 vCPU-minutes."]}}